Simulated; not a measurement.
{"film": "amorphous InGaZnO₄ (cooled at 270 K/ps)", "defect": "one added H", "series": "Added H atoms in amorphous InGaZnO₄ (cooled at 270 K/ps), from site to site", "method": "Plane-wave PAW DFT in our DFT code, at the one k-point (¼, ¼, ¼) and at the film's own fixed lattice. r²SCAN found the structures, with the middle of a smooth cutoff at 330 eV in the searches and then at 540 eV. HSE06, DD-PBE0 and HISS are single points at those structures, at 510 eV. DD-PBE0 has 1/ε∞ = 0.279 of exact exchange, by the film's calculated ε∞, and HISS is a double range-separated hybrid. An even number of electrons was relaxed without spin, and then tested for a lower magnetic state in r²SCAN, but in the hybrids only at saddles with a narrow gap. \"HSE06, relaxed\" is no single point, but has each structure converged again in HSE06. At each charge DFT relaxed starting structures about the site, and for a full shell that stayed there a learned potential proposed more. The lowest form at the site was taken, which needn't be the lowest in the cell. Where hops were searched, it then settled, step by step, into any lower minimum that it reaches with its electrons kept, either over less than 0.2 eV or, if that minimum is no hop away, by a way no higher than its lowest hop. Values are for the settled form unless they say otherwise. H was searched throughout one sphere, of radius 3.5 Å about an O, so its forms lie at different places. At +1 it's a hydroxyl. At −1 it was searched as H⁻ on metal, and separately as a hydroxyl beside two electrons that metals trap within 4.2 Å of the H, and a level takes the lower of those in each method unless it says otherwise. That second search mostly began by drawing two metals together as the O between them made way. It had no learned potential, hops or settling, so how fast its form arises is unknown, and charge 0 wasn't started from it. A formation energy has the Fermi level at the conduction edge, counts O from ½O₂ and H from ½H₂ at rest, and has Kumagai and Oba's correction for a charge's images. A level (q/q′) is the Fermi level at which those charges tie. Levels are counted from the same method's conduction edge in the perfect cell, with its atoms at rest, so a negative one is in the gap and a positive one in the band. That edge is at Γ, from a 2×2×2 mesh. Electrons that spread over more than a quarter of the atoms are the band's, and give no value. Atoms' shares and charges, lengths and harmonic wavenumbers are r²SCAN's. A free energy adds the ideal gas and three modes for each atom that comes or goes, and no other change in the film's vibrations or edges. To see whether the glass itself had relaxed, each full shell's form was undone, with any missing O put back in the best of up to 25 holes. A form one hop away wasn't, and may include such a gain. It's the end of one of the lowest few hops, and others may end lower. In, Ga and Zn count as bonded to O within 2.65, 2.35 and 2.5 Å, and to H within 2.45, 2.2 and 2.25. A bond to O is broken or made if it passes that by 0.15 Å on both sides. Coordinates are in Å from the O, the vacant site, the H or the middle of two H.", "film's_making": "The film is modelled by 8 cubic, periodic and stoichiometric cells of 168 atoms, with no surface and no hydrogen of their own. A learned potential cooled each from a melt, at 270 K/ps from 1,900 to 700 K, at no pressure. r²SCAN relaxed the cells to zero pressure, though a cube keeps a shear stress of about 1 GPa, and aged them: it put a vacancy (neutral, and +2) or a proton at each O, or a hydride beside each metal atom, relaxed, undid that and relaxed again, and kept any form that was over 0.04 eV lower with no O–O or metal–metal bond. A wider search can still find lower ones. A sputtered or ALD film isn't made so, and its structure may differ.", "known_errors": "At 34 sites r²SCAN's search was repeated with twice the effort and another seed. Of their 60 forms, 49 kept their energy within 0.05 eV. Seven came out lower, by up to 0.4 eV (about 30% of r²SCAN's gap), and four higher, by up to 0.75. Forms in five compositions were relaxed again in cells eight times as large, in r²SCAN at the lower cutoff and with no new search. Some bare vacancies then gave their electrons to the band, and fell by 0.4 to 1.5 eV (30% of r²SCAN's gap or more), so the small cell can hold forms that a film wouldn't. They were all three neutral ones whose filled level lay within 0.3 eV of the conduction edge, three of 13 from there to 0.7, and seven of nine at +1 within 0.6, but none of 13 deeper forms. With electrons kept at the defect, 39 levels moved by 0.05 eV (root mean square; 4% of that gap), and 81 formation energies by 0.06, but 20 others, in which more than five atoms move over 0.5 Å, by 0.18 (15%). At the same structures, 16 r²SCAN levels differed in VASP by 0.04 eV, and 40 formation energies by 0.07 (root mean squares; 3 and 5% of the gap). From each method's conduction edge, 29 levels lay on average 0.57 eV higher in r²SCAN than in the RPA with G₀W₀'s edge, and 0.40 higher in HSE06 (19 and 14% of G₀W₀'s gap). DD-PBE0's and HISS's differed from the RPA's by 2 and 5% of it (root mean squares), though their gaps are 17% wider. Those tests were made before the hydroxyl was searched at −1. With about twice the starts its energy stayed within 0.05 eV at 17 of 24 sites, fell at six, by up to 0.3 eV (about 25% of r²SCAN's gap), and rose at one, by 0.4. A site then also starts from the whole cell's other minima, which lowered about one in eight, by a median of 0.3 eV and up to 1.2. Others may be missed by as much. In cells eight times as large, 20 forms with two electrons trapped beside one H were relaxed again too. Five of the nine whose filled level lay over r²SCAN's conduction edge or within 0.3 eV of it gave them to the band, but none of 11 deeper ones. With their electrons kept, their levels moved by 0.05 eV (root mean square; 3% of r²SCAN's gap). With the hydroxyl, 13 r²SCAN levels differed in VASP by 0.02 eV (2% of the gap), and 11 lay on average 0.57 eV over the RPA's, HSE06's 0.36 over, DD-PBE0's 0.04 under and HISS's 0.06 over (19, 12, 1 and 2% of G₀W₀'s gap). The correction for images puts its whole charge at the H, which by a model of two point charges lowers its level by about 0.02 eV.", "lab_check": "We found no measured thermodynamic level or formation energy of this defect in an amorphous film, so those and their trends with composition are unchecked. r²SCAN and HSE06 make H a shallow donor in crystalline ZnO, In₂O₃ and β-Ga₂O₃, as H or muonium is observed to be, while DD-PBE0 and HISS put its (+1/−1) level 0.3 eV under β-Ga₂O₃'s conduction edge. In dense amorphous InGaZnO₄ each method makes the lowest H⁺ stabler than the lowest H⁻ up to the conduction edge, in all eight cells, and in HSE06 no neutral atom was stable at any of 58 sites, as measured carriers and muons imply. A hydroxyl beside two trapped electrons, which was searched after that check, is stabler than the cell's lowest H⁺ at the edge in one of them in DD-PBE0 and HISS, and in none in r²SCAN or HSE06. With no bar set, H⁻'s filled level there (at the 50 or so sites where it stood out from the valence band) was on average 27% shallower in HSE06 than a measured state that grows with H but may be OH's, and 3 to 6% deeper in HISS and DD-PBE0. Five of hydrogen's harmonic wavenumbers in crystalline ZnO and In₂O₃ were 5.3% from measured ones in r²SCAN (root mean square, with the stretches' anharmonicity taken out), which just misses our bar of 5%. HSE06's gap of amorphous InGaZnO₄ is 21% under measured ones, and DD-PBE0's and HISS's are 8 to 9% over.", "cell": {"atoms": "In24 Ga24 Zn24 O96", "side_Å": 12.91, "film's_density_g/cm³": 5.75}, "site": "cell 6, site 100, an O that was chosen at random, apart from its cell's others", "cell's_gap_eV": {"r²SCAN": 1.33, "HSE06": 2.44, "DD-PBE0": 3.42, "HISS": 3.37, "HSE06, relaxed": 2.51}, "calculated_static_permittivity_in_the_correction": 12.3, "charges": [{"charge": "+1", "starting_structures": "56, of which 8 went to another place or bonding", "hydrogen_is": "a hydroxyl", "hydrogen": [{"nearest_O_Å": 0.971, "next_O_Å": 2.08, "between_those_O_Å": 2.78, "nearest_O's_metals": "Zn at 2.18 Å (5 O), In at 2.22 Å (6 O), Zn at 2.25 Å (5 O), In at 2.43 Å (6 O)", "Bader_charge_e": 0.58}], "from_the_chosen_site_Å": 2.73, "film's_change": {"furthest_move": "O by 1.07 Å", "move_over_0.5_Å": "4 O, 1 Zn and 2 In", "bonds_broken": "4 In–O and 1 Zn–O", "bonds_made": "1 In–O, 1 Ga–O and 2 Zn–O"}, "atoms_within_3.5_Å_xyz": "H 0.00 0.00 0.00; O 0.73 0.11 0.63; O -1.00 -1.76 -0.50; O -1.85 0.18 1.24; In 0.57 -2.31 0.73; Zn 0.57 2.35 0.73; Zn -0.35 0.12 2.52; Zn -1.28 -0.77 -2.23; O 1.58 -0.56 -2.17; In 2.74 -0.07 -0.27; O 1.76 1.94 -0.93; Ga -2.61 -1.13 0.16; O -0.82 0.95 -2.90; Ga -2.42 1.89 1.19; O 0.46 -1.65 2.83; O -1.27 3.15 0.52; In 1.19 1.40 -2.95", "H's_wavenumbers_cm⁻¹": [3636, 889, 756], "formation_energy_eV": {"r²SCAN": -1.07, "HSE06": -0.96, "DD-PBE0": -0.6, "HISS": -0.77, "HSE06, relaxed": -0.92}, "of_which_the_images'_correction_in_r²SCAN_eV": 0.08}, {"charge": "0", "searched_without": "any start from the hydroxyl beside trapped electrons, which with one electron may be a form too, and the lowest", "starting_structures": "2, of which 1 trapped their charge elsewhere in the film and 1 gave electrons to the conduction band", "no_form": "r²SCAN found none here, and the hybrids weren't tried."}, {"charge": "−1", "searched_as": "H⁻ on metal", "starting_structures": "45, of which 8 went to another place or bonding and 7 gave electrons to the conduction band", "hydrogen_is": "H on metal", "hydrogen": [{"nearest_O_Å": 2.519, "its_metals": "In at 1.75 Å (5 O), Zn at 1.99 Å (4 O)", "Bader_charge_e": -0.38}], "from_the_chosen_site_Å": 3.19, "film's_change": {"furthest_move": "O by 2.00 Å", "move_over_0.5_Å": "3 O and 1 In", "bonds_broken": "2 In–O", "bonds_made": "1 In–O and 1 Ga–O"}, "atoms_within_3.5_Å_xyz": "H 0.00 0.00 0.00; In -1.46 0.44 0.86; Zn 1.89 0.33 -0.51; Zn -0.68 -0.08 -2.40; O 1.93 0.91 1.34; O 1.21 -0.28 -2.23; O -2.42 -0.20 -1.40; O -1.39 -1.50 2.24; O -0.71 1.58 2.57; Ga 0.90 2.25 2.04; O -0.81 1.91 -2.42; Zn -0.16 -2.77 1.60; O 0.68 -3.15 -0.02; In 1.34 -2.38 -1.84; O -2.39 2.27 -0.11; O -0.70 -2.27 -2.43; O 0.40 3.39 0.62", "H's_wavenumbers_cm⁻¹": [1653, 728, 495], "highest_filled_Kohn–Sham_level_with_over_8%_on_H,_where_near_or_over_the_valence_edge_eV": {"DD-PBE0": -3.14, "HISS": -3.03}, "formation_energy_eV": {"r²SCAN": 1.07, "HSE06": 0.88, "DD-PBE0": 0.44, "HISS": 0.44, "HSE06, relaxed": 0.83}, "of_which_the_images'_correction_in_r²SCAN_eV": 0.12, "to_add_for_a_free_energy_eV": {"for its H, against 0.05 bar of H₂": {"100 °C": 0.29}}}, {"charge": "−1", "searched_as": "a hydroxyl beside two trapped electrons", "starting_structures": "97, of which 52 gave electrons to the conduction band, 14 went to another place or bonding and 3 trapped their charge elsewhere in the film", "hydrogen_is": "a hydroxyl", "hydrogen": [{"nearest_O_Å": 0.967, "next_O_Å": 2.32, "between_those_O_Å": 2.63, "nearest_O's_metals": "In at 2.22 Å (6 O), In at 2.24 Å (3 O), Zn at 2.24 Å (5 O)", "Bader_charge_e": 0.57}], "trapped_electrons": {"of_the_highest_filled_level": "In with 3 O has 34% (and gains 0.92 e), Zn with 4 O has 5% (and gains 0.04 e)", "closest_of_those_metals": "In–Zn at 3.21 Å, against 3.49 in the perfect film"}, "from_the_chosen_site_Å": 2.39, "film's_change": {"furthest_move": "O by 1.92 Å", "move_over_0.5_Å": "2 O and 1 In", "bonds_broken": "3 In–O", "bonds_made": "1 In–O and 1 Ga–O"}, "atoms_within_3.5_Å_xyz": "H 0.00 0.00 0.00; O 0.54 -0.18 0.78; O 1.17 1.85 -0.78; O -1.38 -1.95 -0.36; Zn 0.10 2.32 0.84; O -2.15 0.14 1.27; In 0.26 -2.38 0.87; In 2.68 -0.25 0.10; Zn -0.73 0.01 2.62; O 1.18 -0.71 -2.34; Zn -1.58 -0.91 -2.06; O -1.21 0.86 -2.65; In 0.80 1.28 -2.82; Ga -2.95 -1.23 0.29; O 0.00 1.86 2.92; O 0.00 -1.76 3.01", "H's_wavenumbers_cm⁻¹": [3726, 862, 661], "trapped_electrons'_Kohn–Sham_level_eV": {"r²SCAN": 0.03, "HSE06": -0.41, "DD-PBE0": -1.22, "HISS": -0.75}, "formation_energy_eV": {"r²SCAN": 0.86, "HSE06": 0.61, "DD-PBE0": 0.2, "HISS": 0.32}, "of_which_the_images'_correction_in_r²SCAN_eV": 0.09, "relaxed_at_+1,_in_r²SCAN_at_the_lower_cutoff": {"over_the_form_given_at_+1_eV": 1.26, "film's_furthest_atom_from_its_first_place_Å": 1.92}}], "level_(+1/−1)_from_the_conduction_edge_eV": {"r²SCAN": 0.96, "HSE06": 0.78, "DD-PBE0": 0.4, "HISS": 0.54}, "that_level_with_each_form_at_−1_eV": {"searched as H⁻ on metal": {"r²SCAN": 1.07, "HSE06": 0.92, "DD-PBE0": 0.52, "HISS": 0.61, "HSE06, relaxed": 0.88}, "searched as a hydroxyl beside two trapped electrons": {"r²SCAN": 0.96, "HSE06": 0.78, "DD-PBE0": 0.4, "HISS": 0.54}}, "stable_charge_at_the_conduction_edge,_before_any_hop": {"r²SCAN": "+1", "HSE06": "+1", "DD-PBE0": "+1", "HISS": "+1"}, "those_methods_agree_on_it": true, "notes": ["In the first form at −1, the film doesn't go back once the defect is undone, but in r²SCAN stays 1.04 eV over where it began.", "In the second form at −1, in r²SCAN, the highest filled level lies over the conduction edge or within 0.3 eV of it, so in a larger cell the band may take its electrons.", "In the second form at −1, relaxing in HSE06 led to another structure, with a move of 0.5 Å, so that has no value.", "In the second form at −1, the film doesn't go back once the defect is undone, but in r²SCAN stays 1.04 eV over where it began."], "note_on_the_runs": "A run of rough relaxations has up to four, with the time of all and the steps of the longest.", "run_times": ["rough r²SCAN relaxations of a search, in our DFT code, 31 runs (168 to 169 atoms): 38 to 558 s each on 8 vCPUs (AMD EPYC).", "relaxations with a learned potential, and not DFT, 2 runs (169 atoms): 10 to 11 s each on one shared H100.", "rough r²SCAN relaxations of a search, in our DFT code, 30 runs (168 to 169 atoms): 89 to 3,135 s each on 4 vCPUs (AMD EPYC, Intel Xeon).", "r²SCAN relaxation and single point, in our DFT code, 7 runs (168 to 169 atoms): 167 to 588 s each on 8 vCPUs (AMD EPYC, Intel Xeon).", "single points in HSE06, DD-PBE0, HISS, with the search for lower states, in our DFT code, 2 runs (169 atoms): 41 to 45 s each on one H100.", "HSE06 relaxation and single point, in our DFT code, 2 runs (169 atoms): 25 to 32 s each on one H100.", "r²SCAN force constants by finite differences, in our DFT code, 3 runs (169 atoms): 229 to 1,335 s each on 8 vCPUs (AMD EPYC, Intel Xeon).", "single points in HSE06, DD-PBE0, HISS, with the search for lower states, in our DFT code, 2 runs (168 to 169 atoms): 42 to 51 s each on one H200.", "HSE06 relaxation and single point, in our DFT code, 2 runs (168 to 169 atoms): 21 to 22 s each on one H200.", "the molecule H₂ in each method, in our DFT code (2 atoms): 52 s on one H200.", "single points in r²SCAN, HSE06, DD-PBE0, HISS, with the search for lower states, in our DFT code (168 atoms): 133 s on one H200.", "single points in HSE06, with the search for lower states, in our DFT code (168 atoms): 43 s on one H200."]}